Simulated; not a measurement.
{"formula": "K2Si4O9", "space_group": "P6_3/m", "property": "relaxed structure and ground state", "method": {"name": "r²SCANh", "program": "dft", "in_general": "The crystal is relaxed with density functional theory in a plane-wave PAW code, using r²SCANh, a hybrid of r²SCAN with a tenth of exact exchange, with spin. DFT starts from a learned potential's guess (PET-MAD or PET-OMat) where that lies near the starting structure, and from the starting structure too where the guess goes far. A few collinear magnetic orders are tried wherever a moment survives, and the relaxation keeps the starting symmetry unless such an order lowers it. All this is at 0 K, for perfectly ordered crystals, without zero-point energy, spin–orbit coupling, a Hubbard U or long-range dispersion forces. Here r²SCAN relaxes each crystal first and searches its magnetic orders. r²SCANh then relaxes it again on a coarser k-mesh, and its energy is corrected to the usual mesh by the change that r²SCAN shows between the two. That leaves an error of about 2 meV per atom in an insulator, and up to 20 in a metal. Where both functionals give a crystal no moments and a gap of over 0.15 eV, and r²SCAN shows that the coarser mesh displaces its structure, that is corrected in the same way."}, "structure": {"cell": {"a": 6.602, "c": 9.511}, "sites": [["K", "4f", "1/3", "2/3", 0.0569], ["Si", "2b", 0, 0, 0], ["Si", "6h", 0.3653, 0.1309, 0.25], ["O", "6h", 0.491, 0.4174, 0.25], ["O", "12i", 0.0218, 0.7903, 0.6062]], "relaxed_in": "r²SCANh", "starting_structure": "a measured one from the Crystallography Open Database", "before_relaxation": {"space_group": "P6_3/m", "cell": {"a": 6.612, "c": 9.51}, "sites": [["K", "4f", "1/3", "2/3", 0.0578], ["Si", "2b", 0, 0, 0], ["Si", "6h", 0.3653, 0.1319, 0.25], ["O", "6h", 0.4915, 0.4181, 0.25], ["O", "12i", 0.023, 0.7909, 0.6061]]}}, "values": {"volume_Å3_per_atom": 11.97, "density_g_per_cm3": 3.09, "formation_energy_eV_per_atom": -2.886, "band_gap_eV": 6.5, "least_direct_gap_eV": 6.84, "magnetic_order": "none"}, "measured": ["Measured at an unlisted temperature: a = 6.612 Å and c = 9.510 Å (Swanson and Prewitt, American Mineralogist 68, 581, 1983; COD 9000877). That crystal was made under high pressure. The relaxed volume is 0.3% smaller. In the measured cell, the relaxed fractional coordinates put every atom within 0.01 Å of its measured place."], "notes_on_the_results": {"notes": ["Relaxed K₂Si₄O₉: space group P6_3/m, 30 atoms in the primitive cell, 11.97 Å³ per atom, 3.09 g/cm³", "Neighbours: K has 12 O at 2.78 to 3.29 Å. Si1 has 6 O at 1.78 Å [SiO₆ octahedron]. Si2 has 4 O (2 at 1.59, 1 at 1.64 and 1 at 1.66 Å) [SiO₄ tetrahedron, angles 104 to 119°]. O1 has 2 Si at 1.64 and 1.66 Å (135° apart) and 4 K (2 at 2.98 and 2 at 3.29 Å). O2 has 2 Si at 1.59 and 1.78 Å (142° apart) and 2 K at 2.78 and 3.00 Å. The shortest Si–Si distance is 3.04 Å, K–Si 3.41 Å and K–K 3.67 Å.", "Formation energy: −2.886 eV per atom, from bcc K (space group Im-3m), Si (space group Fd-3m) and O₂ molecules.", "Magnetism: no moments.", "r²SCAN had relaxed the crystal to 12.04 Å³ per atom.", "Band gap (r²SCANh): 6.50 eV, indirect, from M to Γ. The least direct gap is 6.84 eV, at Γ. On this structure r²SCAN's gap is 5.61 eV, and its least direct gap is 5.93 eV."]}, "run_times": {"this_calculation": ["The learned potential PET-MAD, first guess at the structure, which DFT may not use (30 atoms): 11 s on 4 vCPUs (AMD EPYC).", "r²SCAN single point, 2 runs (30 atoms): 6 s (18 k-points) and 12 s (48 k-points, spin-polarised) on 4 vCPUs (AMD EPYC).", "r²SCAN single point, 2 runs (30 atoms, 144 k-points): 6 to 7 s each on 16 vCPUs (AMD EPYC).", "r²SCAN relaxation (30 atoms, 48 k-points, 4 steps): 14 s on 4 vCPUs (Intel Xeon 6975P-C).", "r²SCANh relaxation (30 atoms, 18 k-points, 5 steps): 32 s on 16 vCPUs (AMD EPYC).", "r²SCAN single point with band energies, 2 runs (30 atoms, 48 k-points): 5 s (bands at 24 k-points) and 19 s (bands at 59 k-points) on 16 vCPUs (AMD EPYC).", "r²SCANh single point with band energies (30 atoms, 18 k-points, bands at 1 k-point): 31 s on 16 vCPUs (AMD EPYC).", "Together these used 30 vCPU-minutes."]}}